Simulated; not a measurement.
{"formula": "LaYIrPd", "space_group": "F-43m", "property": "optical response and colour of a metal", "method": {"name": "r²SCAN", "program": "dft", "known_error": "In our tests on 21 metals, its reflectance near 633 nm missed the measured one by 4 percentage points in the median, but by 19 to 28 in copper, TiN and AuAl₂, and in an earlier test by 38 in VN."}, "notes": ["The spectrum is that of independent particles, without local fields or spin–orbit coupling. The free electrons' damping isn't calculated, but taken as 0.1 eV. The transitions between bands are smeared by 0.1 eV, and their lifetimes, which would smooth peaks and dips, are left out.", "A reflectance is a flat surface's at normal incidence, and the colour is that of its mirror reflection in daylight. They and ε are means over polarisations. The film is free-standing and has that mean ε, and the sunlight is AM1.5G. The sphere is far smaller than the wavelength, and a value for a range is a mean over photon energy. The dip is the lowest clear local minimum from 390 to 750 nm, and its place is only rough.", "r²SCAN misplaces the f levels of La, so the transitions from or to them are unreliable.", "The lowest plasmon is taken as the first energy at which ε₁ rises through zero with an ε₂ under 2, or under 5 if that zero is sharp. The strongest peak of energy loss can lie far higher. Over 8 eV ε₁ often grazes zero, so the plasmon can be many eV wide, and another zero could have counted. Its energy hasn't been tested against measurement."], "structure": {"cell": {"a": 7.079}, "sites": [["La", "4a", 0, 0, 0], ["Y", "4b", 0.5, 0.5, 0.5], ["Ir", "4c", 0.25, 0.25, 0.25], ["Pd", "4d", 0.75, 0.75, 0.75]], "relaxed_in": "r²SCAN", "starting_structure": "a calculated one from the Alexandria database"}, "values": {"unscreened_plasma_energy_of_free_electrons_eV": 5.05, "lowest_plasmon_eV": 11.17, "interband_onset_eV": null, "reflectance_percent": {"450 nm": 47, "550 nm": 47, "633 nm": 50, "650 nm": 51}, "permittivity_at_633_nm": {"ε1": -0.92, "ε2": 15}, "dip_in_reflectance": {"wavelength_nm": 510, "reflectance_percent": 42}, "interband_ε2": {"0.5 eV": 21, "0.75 eV": 12, "1 eV": 22, "1.25 eV": 27, "1.5 eV": 26, "2 eV": 15, "3 eV": 12, "5 eV": 8.2}, "plasmonic_quality_−ε1/ε2_at_633_nm": 0.06, "colour_CIELAB": {"L*": 74, "a*": 5, "b*": 1, "C*": 5}, "sunlight_absorbed_by_an_opaque_piece_percent": 44, "daylight_through_a_10_nm_film_percent": 32, "absorption_of_a_small_sphere_in_water_um2_per_um3": {"400 to 700 nm": 18, "700 to 1350 nm": 5.8}, "mean_interband_ε2_from_800_to_2500_nm": 21}, "ground_state": {"method": "r²SCAN", "program": "dft", "energy_above_hull_meV_per_atom": 91, "magnetic_order": "none"}, "notes_on_the_results": {"notes": ["The mean ε₁ first rises through zero at 0.95 eV, but with an ε₂ of 22 that is too damped to count as a plasmon. The lowest zero that is sharp, or has little loss, is the plasmon at 11.17 eV.", "Up to 8 eV, the mean ε₂ of the transitions between bands has local peaks of 27 at 1.3 eV, 13 at 4.6 eV and 11 at 5.8 eV. It is already over 1 at 0.3 eV, the lowest energy that is looked at, so no onset is given. A clear window, in which it stays under 1 just above the plasmon, is looked for only where the plasmon lies under 5 eV.", "The absorption of a small sphere of it in water has no strong, clear peak between 0.5 and 5 eV, but rises to 63 μm² per μm³ by 5 eV. The sphere's plasmon needs ε₁ near −3.5 and a small ε₂."]}, "run_times": {"this_property": ["r²SCAN single point with independent-particle optics (4 atoms, 9×9×9 k-mesh, 83 bands, k·p interpolation between the k-points): 29 s on 4 vCPUs (AMD EPYC)."]}}